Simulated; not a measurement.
{"formula": "Ba3Mn2O8", "space_group": "R-3m", "property": "altermagnetism and spin splitting", "method": {"name": "r²SCAN+U (U = 1.7 eV on Mn)", "program": "dft", "known_error": "Its classing of a given order agreed with a second analysis for all 137 antiferromagnets in our tests, so it is as sure as the calculated order and structure."}, "notes": ["These values belong to the calculated collinear order, which may well not be the real one, and another order would have others.", "The remaining notes are on the crystal's structure and ground state.", "In our tests on oxides, the gap in r²SCAN with a U missed measured ones by 0.5 eV on average, and was about as often too wide as too narrow.", "r²SCAN+U can choose the wrong magnetic order, or give one to a crystal that really has none."], "values": {"is_altermagnet": false, "largest_spin_moment_within_a_sphere_μB": 1.53}, "structure": {"cell": {"a": 5.718, "c": 21.439}, "sites": [["Ba", "3a", 0, 0, 0], ["Ba", "6c", 0, 0, 0.2069], ["Mn", "6c", 0, 0, 0.4071], ["O", "6c", 0, 0, 0.329], ["O", "18h", 0.1608, 0.8392, 0.5657]], "relaxed_in": "r²SCAN+U (U = 1.7 eV on Mn)", "starting_structure": "a measured one from the Crystallography Open Database"}, "ground_state": {"method": "r²SCAN+U", "program": "dft", "energy_above_hull_meV_per_atom": 0, "magnetic_order": "antiferromagnetic"}, "notes_on_the_results": {"notes": ["In the calculated order, spins are opposed in all of the Mn–Mn pairs at 3.98 Å and in all at 4.57 Å. The real crystal's pattern can be another.", "It isn't an altermagnet, since an inversion takes one spin's atoms to the other's, which makes the two spins' bands the same at every k-point. None of the orders that were searched is one."]}}